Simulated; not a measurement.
{"formula": "Cu2ZnTiS4", "space_group": "I-42m", "property": "Seebeck coefficient against doping and temperature", "of": {"carriers": "holes"}, "method": {"name": "Boltzmann equation at a constant relaxation time, on HSE06's bands with spin–orbit coupling, as our own script fitted them to its levels and r²SCAN's", "program": "The DFT code and BoltzTraP2 26.3.1", "known_error": "In our tests on 16 doped crystals with gaps under 1 eV in r²SCAN, it missed 66 measured coefficients by 20 μV/K in the median, and nine in ten by under 70."}, "notes": ["BoltzTraP2 interpolated the bands from 140 k-points that symmetry leaves distinct, and misses further points near the edges by about 1 meV.", "Each mass is that of one parabolic band with as many holes and the same conductivity or Seebeck coefficient.", "The values without an axis are for grains of all orientations side by side.", "While one sign of carrier conducts, the coefficient depends on how the relaxation time changes with energy, and not on its length. The second set of values has scattering in proportion to the density of states, which in doped crystals missed measurements by more, nearly always falling short, and sometimes had the wrong sign.", "Doping only moves the Fermi level in the static crystal's bands, which is crude at 10²¹ per cm³. Phonon drag and polarons are left out, and whether the crystal can be so doped or so heated isn't calculated.", "The remaining notes are on the crystal's structure and ground state.", "r²SCAN puts Cu's and Ag's filled d levels too high, so such a compound's gap is typically 0.6 to 1.1 eV too narrow, and can close."], "caution": "Some of these results are doubtful; see the notes after them.", "values": {"net_doping_per_cm3": [1e+18, 1e+19, 1e+20, 1e+21], "seebeck_coefficient_microvolt_per_K": {"300 K": [641, 443, 250, 101], "600 K": [746, 548, 352, 174], "900 K": [799, 602, 404, 214]}, "seebeck_coefficient_with_scattering_by_density_of_states_microvolt_per_K": {"300 K": [582, 384, 196, 33], "600 K": [676, 478, 282, 109], "900 K": [735, 539, 342, 159]}, "seebeck_coefficient_by_axis_microvolt_per_K": {"a": {"300 K": [640, 443, 249, 92], "600 K": [737, 539, 343, 163], "900 K": [790, 592, 395, 205]}, "c": {"300 K": [654, 459, 288, 212], "600 K": [844, 646, 450, 252], "900 K": [865, 667, 468, 264]}}, "conductivity_over_relaxation_time_1e18_per_ohm_m_s": {"300 K": [0.016, 0.16, 1.6, 13], "600 K": [0.013, 0.13, 1.3, 12], "900 K": [0.011, 0.11, 1.1, 11]}, "conductivity_over_relaxation_time_by_axis_1e18_per_ohm_m_s": {"a": {"300 K": [0.023, 0.23, 2.2, 18], "600 K": [0.018, 0.18, 1.8, 16], "900 K": [0.015, 0.15, 1.5, 14]}, "c": {"300 K": [0.0022, 0.022, 0.2, 2.8], "600 K": [0.0033, 0.034, 0.34, 4.2], "900 K": [0.0042, 0.043, 0.43, 4.7]}}, "undoped_seebeck_coefficient_microvolt_per_K": {"900 K": -217}, "undoped_seebeck_coefficient_with_scattering_by_density_of_states_microvolt_per_K": {"900 K": -641}, "undoped_seebeck_coefficient_by_axis_microvolt_per_K": {"a": {"900 K": -246}, "c": {"900 K": 63}}, "undoped_conductivity_over_relaxation_time_1e18_per_ohm_m_s": {"900 K": 0.00043}, "undoped_conductivity_over_relaxation_time_by_axis_1e18_per_ohm_m_s": {"a": {"900 K": 0.00059}, "c": {"900 K": 0.00012}}, "undoped_carriers_of_each_sign_per_cm3": {"900 K": 1.5e+16}, "fermi_level_below_the_valence_band_top_eV": {"300 K": [-0.13, -0.07, 0.0, 0.1], "600 K": [-0.32, -0.2, -0.08, 0.07], "900 K": [-0.54, -0.36, -0.18, 0.02]}, "conductivity_mass_in_electron_masses": {"300 K": [1.8, 1.8, 1.8, 2.1], "600 K": [2.1, 2.1, 2.2, 2.4], "900 K": [2.5, 2.5, 2.5, 2.7]}, "seebeck_mass_in_electron_masses": {"300 K": [3.1, 3.1, 3.2, 3.6], "600 K": [3.5, 3.6, 3.6, 3.8], "900 K": [3.6, 3.6, 3.6, 3.6]}, "highest_power_factor_over_relaxation_time_1e10_W_per_m_K2_s": {"300 K": 13, "600 K": 36, "900 K": 48}, "doping_at_that_power_factor_per_cm3": {"300 K": 1e+21, "600 K": 1e+21, "900 K": 1e+21}, "seebeck_coefficient_at_that_power_factor_microvolt_per_K": {"300 K": 101, "600 K": 174, "900 K": 214}, "gap_of_these_bands_eV": 1.64}, "structure": {"cell": {"a": 5.353, "c": 10.512}, "sites": [["Cu", "4d", 0, 0.5, 0.25], ["Zn", "2a", 0, 0, 0], ["Ti", "2b", 0, 0, 0.5], ["S", "8i", 0.2464, 0.2464, 0.3727]], "relaxed_in": "r²SCAN", "starting_structure": "a calculated one from the Alexandria database"}, "ground_state": {"method": "r²SCAN", "program": "dft", "energy_above_hull_meV_per_atom": 37, "magnetic_order": "none"}, "notes_on_the_results": {"notes": ["The bands are r²SCAN's, corrected by a fit to HSE06's own levels at 51 k-points. Near the edges the fit misses a point that is left out of it by about 2 meV, on average.", "The bands have a gap of 1.64 eV, against a gap of 0.75 eV in r²SCAN with spin–orbit coupling.", "Within 0.3 eV of their top, the valence bands have maxima at the zone-boundary point k = (0.5, 0.5, 0) (2 valleys), at the zone-boundary point k = (0, 0, 1) (one valley, 0.09 eV lower), at the zone-boundary point k = (0, 0, 1) (one valley, 0.14 eV lower) and at the zone-boundary point k = (0.5, 0.5, 0) (2 valleys, 0.21 eV lower). Here k is in the reciprocal axes of the conventional cell. Valleys with a barrier of under 15 meV between them count as one.", "The undoped values hang on the gap, and the coefficient above all on the assumption that electrons and holes have the same relaxation time. At 900 K they hold only for a perfect crystal, since a real one's defects can outnumber so few carriers. At 900 K the coefficient can be tens of μV/K off, since the sums count no state over 18 kT from the Fermi level. At 300 and 600 K the gap is too wide for the sums to give them.", "The highest power factor is sought among the dopings of 10¹⁷ to 10²¹ per cm³ that give the coefficient the carriers' own sign, and leave the Fermi level within 0.5 eV of the gap. At 300, 600 and 900 K it is still rising at one of those limits."]}, "run_times": {"this_property": ["r²SCAN+SOC single point with band energies, 3 runs (8 atoms, 147 k-points): from 14 s (bands at 22 k-points) to 36 s (bands at 126 k-points) on 16 vCPUs (Intel Xeon), summing to 65 s.", "r²SCAN+SOC single point with band energies, 2 runs (8 atoms, 147 k-points): 27 s (bands at 8 k-points) and 29 s (bands at 6 k-points) on 4 vCPUs (Intel Xeon).", "Gaussian-process model of a hybrid's correction to the bands, 3 runs: 1 to 2 s each on 4 vCPUs (Intel Xeon), summing to 5 s.", "HSE06+SOC single point with band energies, 2 runs (8 atoms, 3×3×3 k-mesh, light settings): 1.9 min (bands at 20 k-points) and 2.2 min (bands at 25 k-points) on 16 vCPUs (Intel Xeon).", "BoltzTraP2, band interpolation and Boltzmann transport (8 atoms, 18 bands, 140 irreducible k-points): 7 s on 4 vCPUs (Intel Xeon).", "BoltzTraP2, band interpolation and search for valleys (8 atoms, 18 bands, 140 irreducible k-points): 3 s on 4 vCPUs (Intel Xeon).", "Together these used 88 vCPU-minutes."]}}